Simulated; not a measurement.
{"formula": "GaZr3N2", "space_group": "P6_3/mmc", "property": "optical response and colour of a metal", "method": {"name": "r²SCAN", "program": "dft", "known_error": "In our tests on 21 metals, its reflectance near 633 nm missed the measured one by 4 percentage points in the median, but by 19 to 28 in copper, TiN and AuAl₂, and in an earlier test by 38 in VN."}, "notes": ["The spectrum is that of independent particles, without local fields or spin–orbit coupling. The free electrons' damping isn't calculated, but taken as 0.1 eV. The transitions between bands are smeared by 0.1 eV, and their lifetimes, which would smooth peaks and dips, are left out.", "A reflectance is a flat surface's at normal incidence, and the colour is that of its mirror reflection in daylight. They and ε are means over polarisations. The film is free-standing and has that mean ε, and the sunlight is AM1.5G. The sphere is far smaller than the wavelength, and a value for a range is a mean over photon energy.", "The lowest plasmon is taken as the first energy at which ε₁ rises through zero with an ε₂ under 2, or under 5 if that zero is sharp. The strongest peak of energy loss can lie far higher. Over 8 eV ε₁ often grazes zero, so the plasmon can be many eV wide, and another zero could have counted. Its energy hasn't been tested against measurement."], "values": {"unscreened_plasma_energy_of_free_electrons_eV": 3.03, "polarisation_of_plasmon_and_onset": "none, as they are those of the mean ε", "lowest_plasmon_eV": 15.14, "interband_onset_eV": null, "reflectance_percent": {"450 nm": 60, "550 nm": 64, "633 nm": 59, "650 nm": 59}, "permittivity_at_633_nm": {"ε1": -1.9, "ε2": 25}, "interband_ε2": {"0.5 eV": 49, "0.75 eV": 49, "1 eV": 36, "1.25 eV": 37, "1.5 eV": 34, "2 eV": 26, "3 eV": 9.5, "5 eV": 5.9}, "plasmonic_quality_−ε1/ε2_at_633_nm": 0.08, "colour_CIELAB": {"L*": 83, "a*": -2, "b*": 3, "C*": 3}, "sunlight_absorbed_by_an_opaque_piece_percent": 39, "daylight_through_a_10_nm_film_percent": 20, "width_of_hyperbolic_range_eV": 0.0, "absorption_of_a_small_sphere_in_water_um2_per_um3": {"400 to 700 nm": 18, "700 to 1350 nm": 4.0}, "mean_interband_ε2_from_800_to_2500_nm": 41}, "structure": {"cell": {"a": 3.24, "c": 19.42}, "sites": [["Ga", "2b", 0, 0, 0.25], ["Zr", "2a", 0, 0, 0], ["Zr", "4f", "1/3", "2/3", 0.1355], ["N", "4f", "1/3", "2/3", 0.5675]], "relaxed_in": "r²SCAN", "starting_structure": "a calculated one from the Open Quantum Materials Database"}, "ground_state": {"method": "r²SCAN", "program": "dft", "energy_above_hull_meV_per_atom": 65, "magnetic_order": "none"}, "notes_on_the_results": {"notes": ["The mean ε₁ first rises through zero at 0.43 eV, but with an ε₂ of 60 that is too damped to count as a plasmon. The lowest zero that is sharp, or has little loss, is the plasmon at 15.14 eV.", "Up to 8 eV, the mean ε₂ of the transitions between bands has a local peak of 9.8 at 6.5 eV. It is already over 1 at 0.3 eV, the lowest energy that is looked at, so no onset is given. A clear window, in which it stays under 1 just above the plasmon, is looked for only where the plasmon lies under 5 eV.", "At 633 nm, by axis, ε is −4.5 + 23i across c and 3.3 + 28i along c. Depending on the polarisation, it reflects 60% across c and 58% along c, a contrast of 2 points.", "The absorption of a small sphere of it in water has no strong, clear peak between 0.5 and 5 eV, but rises to 46 μm² per μm³ by 5 eV. The sphere's plasmon needs ε₁ near −3.5 and a small ε₂.", "From 1.43 eV to 2.06 eV, ε₁ is negative for one polarisation and positive for another, and that is the widest of several such stretches. But to count as hyperbolic it has to be larger in size than ε₂ in both, and no such range is 0.05 eV wide. Within that stretch it comes nearest at 1.66 eV, where ε is −5.1 + 33i across c and 4.5 + 30i along c."]}, "run_times": {"this_property": ["r²SCAN single point with independent-particle optics (12 atoms, 507 k-points, 85 empty bands): 28 min on 4 vCPUs (AMD EPYC)."]}}